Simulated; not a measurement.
{"formula": "Ca2B5O9Cl·H2O", "space_group": "P1", "property": "orbital make-up of the electronic states", "method": {"name": "r²SCAN, with Löwdin's projections of the states", "program": "our DFT code", "known_error": "In our tests on 61 crystals, our DFT code and VASP agreed within 0.05 eV on a centre and 1 point on a share nine times in ten, but another choice of orbitals often changes a share by 10 to 60% of itself, and typically moves a centre by 0.1 eV, or by 0.3 for an early metal's d and 0.7 for a metal's p."}, "notes": ["Our DFT code projects the states on free atoms' orbitals, made orthogonal by Löwdin's method, and our own script averages over energy, so counts and shares are approximate.", "A shell's centre is the mean energy of the middle 80% of its filled states, over all its element's atoms, and its marks are the means around their 10% and 90% points. Its count includes its share of the bonds, so a formally empty shell has one too.", "What a shell has below the lowest energy that is counted, as in the 2s bands of N, O and F, is left out, so its count can be short.", "Energies are from the valence-band top, and states are counted down to −12 eV. A shell may have gaps between its marks, so its centre is a mean and needn't be a level. Weight in a distant band can pull a mark far out, and the centre too.", "The shares of the highest filled and the lowest empty state are means over any states that are degenerate with them. Those within 0.3 eV can differ, since a flatter band nearby can outweigh that state.", "The empty d shell of Ca is projected on for the shares, and not for the counts.", "The d shell of Ca is wide enough to take in part of the neighbours' states, so its weight in the filled states can be too high.", "The remaining notes are on the crystal's structure and ground state.", "The gap in r²SCAN is typically 20 to 30% too narrow, by our tests."], "caution": "Some of these results are doubtful; see the notes after them.", "values": {"filled_shells": {"H 1s": {"electrons_per_atom": 0.3, "centre_eV": -7.79, "lower_mark_eV": -8.4, "upper_mark_eV": -4.2}, "B 2p": {"electrons_per_atom": 1.1, "centre_eV": -5.14, "lower_mark_eV": -7.5, "upper_mark_eV": -2.4}, "O 2p": {"electrons_per_atom": 5.0, "centre_eV": -3.2, "lower_mark_eV": -7.4, "upper_mark_eV": -0.6}, "Cl 3p": {"electrons_per_atom": 5.7, "centre_eV": -1.32, "lower_mark_eV": -2.2, "upper_mark_eV": -0.8}}, "shares_within_0.3_eV_of_the_valence_band_top_percent": {"O 2p": 95, "Cl 3p": 2, "Ca 3d": 1, "B 2p": 1, "the rest": 1}, "shares_within_0.3_eV_of_the_conduction_band_bottom_percent": {"H 1s": 18, "Ca 3d": 13, "O 2p": 4, "B 2p": 1, "Cl 3p": 1, "the rest": 63}, "shares_of_the_highest_filled_state_percent": {"O 2p": 96, "Cl 3p": 2, "Ca 3d": 1, "the rest": 1}, "shares_of_the_lowest_empty_state_percent": {"H 1s": 17, "Ca 3d": 11, "O 2p": 3, "B 2p": 1, "the rest": 68}}, "structure": {"cell": {"a": 6.272, "b": 6.464, "c": 6.563, "alpha": 74.04, "beta": 61.78, "gamma": 61.38}, "sites": [["Ca", "1a", 0, 0, 0], ["Ca", "1a", 0.1036, 0.5505, 0.5541], ["H", "1a", 0.6847, 0.5184, 1.0169], ["H", "1a", 0.9235, 0.4782, 0.0678], ["B", "1a", 0.0353, 0.0987, 0.5284], ["B", "1a", 0.3916, 0.997, 0.1326], ["B", "1a", 0.5037, 0.8779, 0.463], ["B", "1a", 0.6225, 0.4296, 0.5481], ["B", "1a", 0.6338, 0.0219, 0.6832], ["O", "1a", 0.1344, 0.0335, 0.2903], ["O", "1a", 0.2446, 0.0572, 0.5883], ["O", "1a", 0.4299, 0.9968, 0.9114], ["O", "1a", 0.469, 0.6551, 0.4997], ["O", "1a", 0.5208, 0.2694, 0.5897], ["O", "1a", 0.5857, 0.9441, 0.205], ["O", "1a", 0.7011, 0.8544, 0.5295], ["O", "1a", 0.8682, 0.3576, 0.5415], ["O", "1a", 0.8796, 0.969, 0.7006], ["O", "1a", 0.8769, 0.4339, 0.9694], ["Cl", "1a", 0.2901, 0.5296, 0.0806]], "relaxed_in": "r²SCAN", "starting_structure": "a measured one from the Crystallography Open Database"}, "ground_state": {"method": "r²SCAN", "program": "our DFT code", "energy_above_hull_meV_per_atom": 0, "magnetic_order": "none"}, "notes_on_the_results": {"notes": ["The rest of the states lies in shells that aren't named, such as most elements' outer s, or in no orbital, as between the atoms. At the conduction-band bottom it is so large that the named shells are a poor description. Most metals' empty p shells aren't projected on, so their neighbours' counts and shares take in part of that weight."]}, "run_times": {"this_property": ["Our DFT code, r²SCAN single point with density of states, 2 runs (20 atoms, 5×5×5 k-mesh, 1,100-point k-mesh for the density of states): 73 to 86 s each on 16 vCPUs (AMD EPYC).", "Of these, the runs added for the analysis of the shells (methods run: r²SCAN) used 19 vCPU-minutes.", "Of these, the runs added for the analysis of the band edges (methods run: r²SCAN) used 23 vCPU-minutes.", "A calculation may also rest on runs that weren't added for it."]}}